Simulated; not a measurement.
{"formula": "Cu3Sb0.125As0.875S4", "space_group": "I-42m", "property": "random alloy", "of": {"alloy": "Cu3Sb1-xAsxS4", "x": 0.875}, "method": {"name": "r²SCAN on a special quasirandom cell of 128 atoms, at 0 K and without the entropy of mixing; the gap is HSE06's without spin–orbit coupling, self-consistent on one k-point, plus what a dense mesh adds in the end members, and with degenerate band edges averaged", "program": "The DFT code, and icet 4.0 for the arrangement", "known_error": "In our tests on 80 compounds of Cu or Ag, HSE06 missed the measured gap by 0.35 eV on average, and was usually too narrow."}, "notes": ["In our tests two codes' mixing energies differed by up to 1.3 meV per atom, which here would be 0.10 eV in the interaction parameter.", "The cell holds only 2 Sb atoms, so it is a rough stand-in for a random alloy, above all for the bowing.", "The distances are means over each shared site's 4 nearest atoms.", "Coordinates of k are in the reciprocal axes of the conventional cell."], "values": {"band_gap_eV": 0.69, "band_gap_with_spin_orbit_eV": 0.69, "gap_type": "indirect", "valence_top_at": "Γ", "conduction_bottom_at": "zone-boundary point k = (0.5, 0.5, 0)", "least_direct_gap_eV": 0.81, "gaps_to_the_conduction_edge_at_other_points_eV": {"zone-boundary point k = (0.5, 0.5, 0.5)": 0.94}, "bowing_at_this_x_eV": 0.06, "end_members_gaps_in_this_structure_eV": {"Cu3SbS4": 0.43, "Cu3AsS4": 0.73}, "mixing_energy_meV_per_atom": 1.1, "interaction_parameter_eV_per_shared_site": 0.083, "formation_energy_eV_per_atom": -0.287, "density_g_per_cm3": 4.54, "volume_Å3_per_atom": 18.27, "volume_above_vegards_law_percent": 0.0, "mean_nearest_neighbour_distances_Å": {"Sb–S": 2.41, "As–S": 2.26}}, "structure": {"cell": {"a": 5.272, "c": 10.517}, "sites": [["Cu", "2a", 0, 0, 0], ["Cu", "4d", 0, 0.5, 0.25], [{"Sb": 0.125, "As": 0.875}, "2b", 0, 0, 0.5], ["S", "8i", 0.2512, 0.2512, 0.1265]], "relaxed_in": "r²SCAN", "starting_structure": "one between the relaxed Cu3SbS4 and Cu3AsS4, both begun in the structure of Cu3SbS4, which is a measured one from the Crystallography Open Database"}, "ground_state": {"method": "r²SCAN", "program": "dft", "energy_above_hull_meV_per_atom": 22}, "notes_on_the_results": {"notes": ["Among measured and predicted phases the hull is of Cu9As4S12 (R3), CuS (R-3m), Cu9Sb4S12 (R3) and S, and lies 21 meV per atom below the end members in this structure, from which the mixing energy is taken.", "The structure is the supercell's average, in Cu3SbS4's symmetry, and the atoms lie up to 0.13 Å from its sites. A learned potential took the relaxation's first steps, and DFT finished it.", "The formation energy is relative to fcc Cu, black As (not its usual form), rhombohedral Sb and orthorhombic S₈.", "The CuS on the hull lies 8 meV per atom below a measured form, which is in space group P6_3/mmc (COD 9009723)."]}, "run_times": {"this_property": ["r²SCAN single point, 5 runs (8 atoms): from 7 s (200 k-points, spin-polarised, light settings) to 25 s (75 k-points, spin-polarised) on 4 vCPUs, summing to 73 s.", "r²SCAN relaxation (8 atoms, 245 k-points, 3 steps): 18 s on 4 vCPUs (Intel Xeon 6975P-C).", "r²SCAN single point with band energies, 3 runs (8 atoms, 288 k-points): from 12 s (bands at 24 k-points) to 45 s (bands at 153 k-points) on 4 vCPUs, summing to 93 s.", "r²SCAN single point with density of states (8 atoms, 147 k-points, 1,176-point k-mesh for the density of states): 9 s on 4 vCPUs (AMD EPYC 9R45).", "r²SCAN+SOC single point with density of states (8 atoms, 147 k-points, 1,176-point k-mesh for the density of states): 42 s on 4 vCPUs (AMD EPYC 9R45).", "r²SCAN+SOC single point with band energies (8 atoms, 147 k-points, bands at 9 k-points): 64 s on 4 vCPUs (AMD EPYC 7R43).", "The learned potential PET-MAD, first guess at the structure, which DFT may not use (8 atoms): 12 s on 4 vCPUs (Intel Xeon).", "r²SCAN single point, 8 runs (8 atoms): from 4 s (245 k-points, light settings) to 16 s (128 k-points) on 4 vCPUs (AMD EPYC), summing to 82 s.", "r²SCAN relaxation (8 atoms, 245 k-points, 4 steps): 9 s on 4 vCPUs (AMD EPYC).", "r²SCAN relaxation (128 atoms, 2×2×2 k-mesh, 4 steps): 2.5 min on 16 vCPUs (AMD EPYC).", "r²SCAN single point with band energies, 4 runs (8 atoms): from 10 s (16 k-points, bands at 3 k-points) to 30 s (400 k-points, bands at 153 k-points) on 4 vCPUs (AMD EPYC), summing to 64 s.", "r²SCAN single point with band energies, 2 runs: 17 s (8 atoms, 400 k-points, bands at 463 k-points) and 42 s (128 atoms, 1 k-point, bands at 3 k-points) on 16 vCPUs (AMD EPYC).", "The learned potential PET-MAD, relaxations of the shaken end members, with the choice of their supercell (128 atoms): 1.9 min on 4 vCPUs (AMD EPYC).", "HSE06 single point with band energies, 4 runs (8 atoms, bands at 3 k-points): from 18 s (5×5×5 k-mesh) to 26 s (16 k-points) on 16 vCPUs (AMD EPYC), summing to 92 s.", "icet and the learned potential PET-MAD, search for a special quasirandom structure, and its relaxation to start DFT from (128 atoms): 49 s on 4 vCPUs (Intel Xeon).", "r²SCAN+SOC single point with band energies, 2 runs (8 atoms, 16 k-points, bands at 3 k-points): 23 to 24 s each on 4 vCPUs (AMD EPYC).", "HSE06 single point with unfolded bands (128 atoms, 1 k-point, bands at 3 k-points): 33 min on 32 vCPUs (AMD EPYC).", "Together these used 20 vCPU-hours.", "Of these, the runs added for a random alloy's supercell (methods run: r²SCAN, a learned potential, HSE06, r²SCAN+SOC) used 20 vCPU-hours.", "A calculation may also rest on runs that weren't added for it.", "Its runs, timed or not, include those on its pure end members."]}}